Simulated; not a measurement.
{"formula": "C9H11IO3", "space_group": "P-1", "property": "refractive index and optical absorption", "method": {"name": "r²SCAN+rVV10 by independent particles, moved to HSE06's gap, without excitons, local fields, phonons or spin–orbit coupling", "program": "dft", "known_error": "In our tests on three crystals of molecules or rare-gas atoms the refractive index was 6 to 9% too high, partly because their relaxed cells are denser than the measured ones."}, "notes": ["Local fields, which are strong in a molecule or a molecular ion, would lower the index most along its bonds, and can halve the birefringence, though they hardly changed a carbonate's. If p, d or f levels of I form a band edge, spin–orbit coupling mixes them, which can brighten a weak or forbidden transition, though not one that parity forbids.", "The onsets rest on HSE06's gap, which is too narrow in such crystals, and leave out excitons, which lower a real edge and so take back much of that error, or reverse it. In our two tests, that gap lay 0.3 and 0.4 eV above the measured edge of absorption.", "Coordinates of k are in the reciprocal axes of the conventional cell.", "The remaining notes are on the crystal's structure and ground state.", "In a crystal of molecules, the gap in r²SCAN+rVV10 was typically 35 to 45% narrower than by G₀W₀ in our tests."], "caution": "Some of these results are doubtful; see the notes after them.", "structure": {"cell": {"a": 7.546, "b": 7.859, "c": 9.294, "alpha": 103.77, "beta": 110.66, "gamma": 102.84}, "sites": [["C", "2i", 0.0216, 0.309, 0.3106], ["C", "2i", 0.0211, 0.4127, 0.7606], ["C", "2i", 0.0809, 0.5137, 0.3422], ["C", "2i", 0.1574, 0.2134, 0.2605], ["C", "2i", 0.1634, 0.9948, 0.8848], ["C", "2i", 0.1837, 0.8037, 0.8339], ["C", "2i", 0.2005, 0.5264, 0.9197], ["C", "2i", 0.214, 0.7293, 0.9757], ["C", "2i", 0.3524, 0.2241, 0.3877], ["H", "2i", 0.0243, 0.7376, 0.2732], ["H", "2i", 0.0164, 0.2812, 0.4196], ["H", "2i", 0.0995, 0.7422, 0.0198], ["H", "2i", 0.194, 0.2637, 0.1706], ["H", "2i", 0.206, 0.6045, 0.4584], ["H", "2i", 0.1959, 0.4692, 0.0153], ["H", "2i", 0.3368, 0.5141, 0.9071], ["H", "2i", 0.3594, 0.8162, 0.0778], ["H", "2i", 0.4201, 0.1324, 0.3358], ["H", "2i", 0.4576, 0.3656, 0.4408], ["H", "2i", 0.4629, 0.8287, 0.8796], ["O", "2i", 0.03, 0.0178, 0.173], ["O", "2i", 0.2968, 0.1437, 0.9666], ["O", "2i", 0.3403, 0.8096, 0.7847], ["I", "2i", 0.3333, 0.1454, 0.5901]], "relaxed_in": "r²SCAN+rVV10", "starting_structure": "a measured one from the Crystallography Open Database"}, "values": {"refractive_index_at_long_wavelengths": 1.71, "electronic_permittivity": 2.92, "refractive_index_at_589_nm": 1.73, "refractive_index_at_589_nm_by_polarisation": {"at 45° from a": 1.67, "at 50° from a": 1.71, "at 43° from c": 1.82}, "birefringence_at_long_wavelengths": 0.135, "birefringence_at_589_nm": 0.149, "abbe_number": 41, "onset_of_direct_absorption_at_1_per_μm_eV": 5.17, "onset_above_band_gap_eV": 0.12, "onset_of_direct_absorption_at_10_per_μm_eV": 6.23, "direct_absorption_at_589_nm_per_μm": 0, "efficiency_of_an_ideal_solar_cell_0.5_μm_thick_by_direct_absorption_percent": 0.0}, "ground_state": {"method": "r²SCAN+rVV10", "program": "dft", "energy_above_hull_meV_per_atom": 197, "magnetic_order": "none"}, "notes_on_the_results": {"notes": ["Every transition is moved up by 0.95 eV, which makes the least direct gap 5.17 eV, as in HSE06. The band gap in HSE06 is 5.05 eV, and without phonons nothing is absorbed between the two.", "The transition across r²SCAN+rVV10's least direct gap, at a point near k = (0.31, 0.27, −0.53), is weak: its Kane energy 2|p|²/m is 0.31 eV, as a mean over polarisations. The first transition at that point whose mean Kane energy is 1 eV or more lies 1.11 eV higher.", "The polarisations' onsets lie close together: their spread, from where one reaches 1 per μm to where all do, is 0.07 eV.", "Up to 12 eV, the mean ε₂, smoothed by 0.1 eV, has 6 peaks, of which the lowest in energy and the most prominent are 0.58 at 5.4 eV, 1.8 at 6.7 eV, 2.4 at 7.4 eV and 3.0 at 8.3 eV.", "Spin–orbit coupling, which is left out, narrows the least direct gap by 0.13 eV, and may move the onsets by as much.", "The remaining notes are on the crystal's structure and ground state.", "Its volume ends 6% smaller than in the measured structure from which it began. The calculation leaves out thermal and zero-point expansion."]}, "run_times": {"this_property": ["HSE06 single point with band energies (48 atoms, 12 k-points, bands at 9 k-points): 51 s on 16 vCPUs (Intel Xeon).", "r²SCAN+rVV10 single point with independent-particle optics (48 atoms, 45 k-points, 197 bands, k·p interpolation between the k-points): 55 s on 16 vCPUs (Intel Xeon).", "r²SCAN+rVV10 single point with independent-particle optics (48 atoms, 45 k-points, 1 k-point for the optics, 73 empty bands): 44 s on 16 vCPUs (Intel Xeon).", "Together these used 40 vCPU-minutes."]}}